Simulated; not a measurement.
{"formula": "C10H10N2O6", "space_group": "P2_1/c", "property": "Bader charges", "method": {"name": "r²SCAN+rVV10, with Bader's analysis of the density", "program": "our DFT code", "known_error": "In our tests on over 100 crystals, our DFT code's and VASP's mean charges of an element differed by 0.01 e in the median, and by about 0.3 e at most, in perchlorates, where our DFT code's match a calculation with all the electrons."}, "notes": ["Sites are numbered by element in the order of the structure's list, and are given only where an element's atoms differ by 0.05 e or more.", "A Bader charge is not an oxidation state: in a salt it's usually smaller, and in an alloy it also counts how the atoms share the space.", "Our own script averages the atoms' charges, and gives any maximum of the density on a bond between two like atoms of a non-metal or metalloid to those atoms."], "caution": "The crystal's structure or ground state is in some doubt; see the notes after the results.", "values": {"mean_charges_e": {"C": 0.7, "H": 0.3, "O": -1.21, "N": -1.33}, "charges_of_unlike_sites_e": {"C1": 0.01, "C2": 0.6, "C3": 0.99, "C4": 0.36, "C5": 1.54, "H1": 0.08, "H2": 0.66, "H3": 0.12, "H4": 0.11, "H5": 0.51, "O1": -1.22, "O2": -1.17, "O3": -1.26}, "mean_basin_volumes_Å3": {"C": 7.5, "H": 4.2, "O": 16.8, "N": 13.0}}, "structure": {"cell": {"a": 11.871, "b": 6.274, "c": 6.59, "beta": 93.85}, "sites": [["C", "4e", 0.0208, 0.215, 0.0727], ["C", "4e", 0.0857, 0.6351, 0.4325], ["C", "4e", 0.1119, 0.0878, 0.009], ["C", "4e", 0.3815, 0.0184, 0.431], ["C", "4e", 0.44, 0.6928, 0.9515], ["H", "4e", 0.039, 0.1235, 0.6223], ["H", "4e", 0.245, 0.6699, 0.3899], ["H", "4e", 0.3099, 0.0152, 0.5269], ["H", "4e", 0.3451, 0.0333, 0.2745], ["H", "4e", 0.4171, 0.1508, 0.9649], ["O", "4e", 0.1702, 0.7458, 0.3688], ["O", "4e", 0.2105, 0.1487, 0.0109], ["O", "4e", 0.3844, 0.642, 0.407], ["N", "4e", 0.4521, 0.2006, 0.4843]], "relaxed_in": "r²SCAN+rVV10", "starting_structure": "a measured one from the Crystallography Open Database"}, "ground_state": {"method": "r²SCAN+rVV10", "program": "our DFT code", "energy_above_hull_meV_per_atom": 226, "magnetic_order": "none"}, "notes_on_the_results": {"notes": ["The remaining notes are on the crystal's structure and ground state.", "Another structure of this formula, a measured one (COD 2223524) in space group P2_1/c too, made of separate C₅H₅O₃N molecules, lies 43 meV per atom below the crystal.", "In our tests on crystals of molecules, so narrow a gap in r²SCAN+rVV10 was typically 25 to 40% narrower than HSE06's, which may itself be too narrow."]}, "run_times": {"this_property": ["Our DFT code, r²SCAN+rVV10 single point with Bader charges (56 atoms, 90 k-points): 44 s on 16 vCPUs (Intel Xeon)."]}}